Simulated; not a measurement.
{"formula": "Zr3NiSi3", "space_group": "C2/m", "property": "electric field gradients and quadrupole couplings", "method": {"name": "r²SCAN", "program": "our DFT code", "known_error": "In our tests on 74 crystals, 83 quadrupole couplings of various elements lay typically 10% from the measured ones, and within 25% four times in five, though small ones can be far off."}, "notes": ["The gradients are for atoms at rest. Vzz is the tensor's principal value of largest size. A coupling is the size of eQVzz/h, for the isotope's tabulated quadrupole moment Q (Stone, IAEA, INDC(NDS)-0833, 2021). A site's number counts its element's sites in the structure's order.", "The gradient at Ni is less sure than the known error says. In our repeats of gradients over 0.3 × 10²¹ V/m² that passed our other checks, our DFT code's and VASP's sizes differed by over a quarter at 17 of 48 sites of Ni and 12 of 44 of Ir, against 4% of all others."], "structure": {"cell": {"a": 9.854, "b": 3.853, "c": 12.945, "beta": 110.13}, "sites": [["Zr", "4i", 0.0219, 0, 0.3786], ["Zr", "4i", 0.1062, 0, 0.9205], ["Zr", "4i", 0.2472, 0, 0.227], ["Ni", "4i", 0.2609, 0, 0.6026], ["Si", "4i", 0.3621, 0, 0.4567], ["Si", "4i", 0.3861, 0, 0.924], ["Si", "4i", 0.4643, 0, 0.7647]], "relaxed_in": "r²SCAN", "starting_structure": "a calculated one from the Alexandria database"}, "values": {"sites": {"Zr1": {"Vzz_1e21_V_per_m2": -2.11, "asymmetry": 0.12, "isotope": "91Zr", "quadrupole_coupling_size_MHz": 8.99, "highest_NQR_line_MHz": 2.69}, "Zr2": {"Vzz_1e21_V_per_m2": 2.82, "asymmetry": 0.23, "isotope": "91Zr", "quadrupole_coupling_size_MHz": 12.0, "highest_NQR_line_MHz": 3.56}, "Zr3": {"Vzz_1e21_V_per_m2": 2.76, "asymmetry": 0.69, "isotope": "91Zr", "quadrupole_coupling_size_MHz": 11.7, "highest_NQR_line_MHz": 3.27}, "Ni": {"Vzz_1e21_V_per_m2": 2.24, "asymmetry": 0.65, "Vzz_axis": "at 69° to its shortest bond (to Si)", "isotope": "61Ni", "quadrupole_coupling_size_MHz": 8.78, "highest_NQR_line_MHz": 4.69}, "Si1": {"Vzz_1e21_V_per_m2": 3.74, "asymmetry": 0.29}, "Si2": {"Vzz_1e21_V_per_m2": -1.61, "asymmetry": 0.31}, "Si3": {"Vzz_1e21_V_per_m2": 2.6, "asymmetry": 0.08}}}, "ground_state": {"method": "r²SCAN", "program": "our DFT code", "energy_above_hull_meV_per_atom": 0, "magnetic_order": "none"}, "notes_on_the_results": {"notes": ["By Löwdin's projections, Ni's d orbitals hold 8.86 electrons, and dxy + dx²−y² − (dxz + dyz)/2 − dz² is +0.01, with z along the axis of Vzz. These counts move charge from anions to cations, so they compare only between sites with like neighbours, and to about 0.03 electron. A positive imbalance makes Vzz more positive, but uneven p orbitals, which aren't counted, often outweigh it.", "At Zr1, Zr2, Zr3, Si1, Si2 and Si3, a coarser mesh of k-points may change the gradient by up to a quarter, or by 0.04 × 10²¹ V/m² where it is small."]}, "run_times": {"this_property": ["Our DFT code, r²SCAN single point with electric field gradients, 2 runs (14 atoms): 23 s (432 k-points) and 26 s (864 k-points) on 16 vCPUs.", "Our DFT code, r²SCAN single point (14 atoms, 432 k-points): 17 s on 16 vCPUs (AMD EPYC).", "Together these used 18 vCPU-minutes."]}}